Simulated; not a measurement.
{"formula": "Na2TlRhCl6", "space_group": "R3", "property": "spin–orbit splittings at the band edges", "method": {"name": "r²SCAN with spin–orbit coupling", "program": "dft", "known_error": "In our tests on 11 semiconductors with no atom heavier than tellurium, r²SCAN's split-off energies were typically 5% under the measured ones (in Carrier and Wei, arXiv:cond-mat/0403409), while its gaps are usually too narrow, and its spin splittings have had only one test against measurement (Sakano et al., arXiv:1205.3005)."}, "notes": ["The bands, and so the gap, were made self-consistent with spin–orbit coupling, with no atom moved.", "Coordinates of k are in the reciprocal axes of the conventional cell.", "The remaining notes are on the crystal's structure and ground state.", "In our tests on compounds of Rh, Ir, Pd, Pt or Au with oxygen or a halogen, the gap in r²SCAN+rVV10 was typically 30 to 50% narrower than HSE06's, which may itself be too wide."], "values": {"r²SCAN_gap_without_the_coupling_eV": 1.85, "r²SCAN_gap_with_the_coupling_eV": 1.8, "valence_top_at": "near k = (0.03, 0.44, 1)", "conduction_bottom_at": "zone-boundary point k = (0.5, 0, 0.5)", "valence_spin_splitting_meV": 12, "valence_spin_splitting_coefficient_α_eV_Å": 0.13, "conduction_spin_splitting_meV": 0, "conduction_spin_splitting_coefficient_α_eV_Å": 0.09}, "structure": {"cell": {"a": 6.811, "c": 18.701}, "sites": [["Na", "3a", 0, 0, 0], ["Na", "3a", 0, 0, 0.4761], ["Tl", "3a", 0, 0, 0.1874], ["Rh", "3a", 0, 0, 0.6675], ["Cl", "9b", -0.0078, 0.2824, 0.7392], ["Cl", "9b", 0.0354, 0.7438, 0.5919]], "relaxed_in": "r²SCAN+rVV10", "starting_structure": "a calculated one from the Alexandria database"}, "ground_state": {"method": "r²SCAN+rVV10", "program": "dft", "energy_above_hull_meV_per_atom": 67, "magnetic_order": "none"}, "notes_on_the_results": {"notes": ["Without the coupling, neither edge is a threefold level that lies clear of the other bands, so no split-off energy is given.", "Spins at the valence edge: the band's two branches lie 12 meV apart. The edge lies 0.051 Å⁻¹ from the zone-boundary point k = (0, 0.5, 1), where time reversal makes them meet, and 2.3 meV higher than the band there. Near that point they part by 2αk, with a linear coefficient α of 0.13 eV Å roughly along [0 1 0], 0.07 roughly along [2 2 −1], and next to nothing at right angles to both. The spins mix Rashba's pattern with a radial one. Their component along any one axis makes up at most 79% of their squared length, with each direction of k weighted by its splitting squared. The points that are equivalent to it, or nearly, have other axes, and over them all the share is 36%. Rashba's pattern makes up 34% of the spins' squared length, with the same weights.", "Spins at the conduction edge: the band's two branches lie within 1 meV of each other. Near the zone-boundary point k = (0.5, 0, 0.5) they part by 2αk, with a linear coefficient α of 0.09 eV Å roughly along [1 −3 0] and next to nothing across it. The spins keep mostly to one axis, roughly along [3 −1 1]. Their component along it makes up 95% of their squared length, with each direction of k weighted by its splitting squared. The points that are equivalent to it, or nearly, have other axes, and over them all the share is 39%. Rashba's pattern makes up 13% of the spins' squared length, with the same weights."]}, "run_times": {"this_property": ["r²SCAN single point, 2 runs (10 atoms): 10 s (50 k-points) and 18 s (196 k-points) on 4 vCPUs (Intel Xeon).", "r²SCAN single point with band energies, 3 runs (10 atoms, 50 k-points): from 16 s (bands at 42 k-points) to 19 s (bands at 30 k-points) on 4 vCPUs (Intel Xeon), summing to 51 s.", "r²SCAN+SOC single point with band energies (10 atoms, 50 k-points, with a search for the band edges over many further k-points): 34 s on 16 vCPUs (Intel Xeon).", "Together these used 14 vCPU-minutes."]}}